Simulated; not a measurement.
{"formula": "PbMoO4", "space_group": "I4_1/a", "property": "a calculation that gave no result", "of": "the paramagnet's gap, local moments and mass enhancement, from its d electrons' repulsion", "method": {"name": "DFT+DMFT, starting from the crystal as relaxed in r²SCAN", "program": "Quantum ESPRESSO 7.5", "settings": {"double_counting": "following", "kelvin": 600, "anion_u": true}, "in_general": "Dynamical mean-field theory solves open d shells' density–density repulsion by quantum Monte Carlo, without magnetic order, spin–orbit coupling or correlations between atoms. It starts from DFT, with a fixed U lowering anions' p levels. U is from linear response (±0.5 eV), and J 70% of the atom's. Gaps are mostly within 1 eV of measurement (Fe₂O₃'s is nearly doubled), γ within about threefold. Some Mott insulators stay metallic. Its bands are r²SCAN's, or PBEsol's if that loop fails, lets a d count run away or loses a high spin. In our tests its gaps on r²SCAN's and PBEsol's bands differed by up to about 0.8 eV, either way. On r²SCAN's its γ was lower in 9 of 10 metals, typically by 15%, and so further below measurement in 8. On r²SCAN's bands over a third of the high-spin oxides of Mn, Fe and Co didn't settle, and so got no values. On PBEsol's, the fluoride MnF₂'s gap is 2 to 4 eV too narrow. Quantum ESPRESSO gives the bands and U. TRIQS gives the orbitals and lattice sums, and w2dynamics the Monte Carlo, which TRIQS repeats. Our own scripts run the loop, fit the self-energy, and derive gaps, masses and γ."}, "notes": ["Its times may leave out other runs that it had begun."], "structure": {"origin_choice": 2, "cell": {"a": 5.455, "c": 12.067}, "sites": [["Pb", "4a", 0, 0.25, 0.125], ["Mo", "4b", 0, 0.25, 0.625], ["O", "16f", 0.1385, 0.0165, 0.7063]], "relaxed_in": "r²SCAN", "starting_structure": "a measured one from the Crystallography Open Database"}, "notes_on_the_results": {"notes": ["In PBEsol without spin, the d shell of Mo has under 0.25 states in the nearest 1.5 eV of the filled bands or of the empty ones. That is this method's cut-off, so it finds no open shell to correlate."]}, "run_times": {"this_calculation": ["Quantum ESPRESSO, PBEsol ground state with its orbital projections (12 atoms): 21 s on 16 vCPUs (AMD EPYC)."]}}